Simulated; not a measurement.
{"formula": "RbCaFe4As4", "space_group": "P4/mmm", "property": "phonon spectrum", "method": {"name": "harmonic phonons by finite displacements in r²SCAN", "program": "Our DFT code for the forces and phonopy 4.13 for the interpolation, with our own scripts for the force constants and sums", "known_error": "In our tests of r²SCAN, 11 of 136 crystals with a measured structure had an imaginary mode, and in 7 crystals whose lowest mode was at 20i to 73i cm⁻¹, VASP's lay within 9 cm⁻¹ of it."}, "notes": ["The force constants are from frozen waves at 10 distinct wavevectors, on a superlattice that is at least 10 Å across.", "Its magnetic state has less symmetry than its space group, as has any distortion that comes with it, which can split modes, and where it makes two kinds of one named point, the softer is listed.", "The electrons are smeared by 0.15 eV, which weakens any anomaly that comes from the Fermi surface.", "The zone's boundary is listed only where a wave doubles the cell.", "The k-points can move a metal's low modes far: in our tests a denser mesh raised one by half in one metal, and made a large imaginary one real in another.", "The dispersion's lines are in the reciprocal axes of the conventional cell, and run from Γ up to the wave that doubles the primitive cell. A point with * is interpolated, which is least sure for the lowest branches, and can make a real mode imaginary. The moments make some equivalent directions unlike. Each line is only one of those, and its indices don't say which.", "A negative frequency is an imaginary one.", "The remaining notes are on the crystal's structure and ground state.", "r²SCAN puts the magnetic metals Cr, Fe and Co too low in energy beside many of their compounds, so one that has been made can seem unstable, most of all where that element is among its competing phases.", "In square sheets of Fe in tetrahedra, r²SCAN gives moments that are too large, and often a gap. Real crystals with such sheets are mostly metals, with smaller moments or, as in FeSe and LiFeAs, no magnetic order.", "r²SCAN can give a metal moments that are too large, or that the real one lacks, and can choose the wrong order."], "caution": "Some of these results are doubtful; see the notes after them.", "values": {"has_imaginary_modes": true, "most_imaginary_frequency_cm-1": -53, "most_imaginary_at": "Z", "highest_frequency_cm-1": 282, "optical_frequencies_at_gamma_cm-1": [-52, -52, 35, 36, 66, 68, 70, 83, 105, 105, 115, 116, 137, 166, 187, 188, 194, 221, 225, 228, 230, 244, 245, 266, 266, 269, 272], "frequencies_at_zone_boundary_cm-1": {"Z": [-53, -51, 19, 21, 25, 26, 38, 46, 68, 71, 91, 102, 105, 116, 117, 137, 167, 186, 189, 194, 221, 225, 228, 230, 244, 245, 267, 268, 269, 270], "R": [62, 67, 71, 76, 78, 78, 84, 87, 87, 94, 95, 100, 108, 139, 142, 151, 152, 177, 202, 205, 209, 214, 227, 227, 233, 234, 256, 259, 265, 265], "X": [62, 67, 70, 74, 78, 81, 84, 87, 87, 94, 96, 99, 108, 139, 142, 150, 153, 177, 202, 205, 210, 214, 227, 227, 233, 234, 256, 259, 264, 266], "M": [64, 71, 73, 73, 81, 84, 86, 101, 107, 110, 110, 125, 148, 154, 158, 158, 163, 168, 173, 179, 188, 192, 236, 236, 240, 243, 243, 245, 274, 278], "A": [65, 70, 72, 74, 80, 84, 86, 101, 107, 110, 113, 123, 148, 154, 158, 158, 163, 168, 173, 179, 188, 192, 236, 236, 241, 243, 243, 244, 275, 276]}, "dispersion_cm-1": {"(ζ, 0, 0)": {"ζ = 0": [-52, -52, 0, 0, 0, 35, 36, 66, 68, 70, 83, 105, 105, 115, 116, 137, 166, 187, 188, 194, 221, 225, 228, 230, 244, 245, 266, 267, 269, 272], "ζ = 1/4*": [36, 44, 47, 50, 59, 62, 67, 72, 82, 88, 93, 107, 110, 127, 129, 142, 158, 175, 180, 188, 218, 222, 231, 231, 242, 245, 252, 252, 270, 274], "ζ = 1/2": [62, 67, 70, 74, 78, 81, 84, 87, 87, 94, 96, 99, 108, 139, 142, 150, 153, 177, 202, 205, 210, 214, 227, 227, 233, 234, 256, 259, 264, 266]}, "(ζ, ζ, 0)": {"ζ = 0": [-52, -52, 0, 0, 0, 35, 36, 66, 68, 70, 83, 105, 105, 115, 116, 137, 166, 187, 188, 194, 221, 225, 228, 230, 244, 245, 266, 267, 269, 272], "ζ = 1/4": [30, 39, 50, 61, 62, 73, 73, 81, 86, 95, 108, 109, 130, 134, 140, 153, 161, 175, 182, 182, 229, 231, 238, 238, 239, 242, 250, 254, 264, 265], "ζ = 1/2": [64, 71, 73, 73, 81, 84, 86, 101, 107, 110, 110, 125, 148, 154, 158, 158, 163, 168, 173, 179, 188, 192, 236, 236, 240, 243, 243, 245, 274, 278]}, "(0, 0, ζ)": {"ζ = 0": [-52, -52, 0, 0, 0, 35, 36, 66, 68, 70, 83, 105, 105, 115, 116, 137, 166, 187, 188, 194, 221, 225, 228, 230, 244, 245, 266, 267, 269, 272], "ζ = 1/4*": [-53, -51, 11, 12, 21, 31, 33, 60, 67, 70, 88, 104, 105, 116, 116, 137, 167, 186, 189, 194, 221, 225, 228, 230, 244, 245, 267, 267, 269, 271], "ζ = 11/24*": [-53, -51, 18, 20, 25, 26, 37, 47, 68, 71, 91, 103, 105, 116, 117, 137, 167, 186, 189, 194, 221, 225, 229, 230, 244, 245, 267, 268, 269, 270], "ζ = 1/2": [-53, -51, 19, 21, 25, 26, 38, 46, 68, 71, 91, 102, 105, 116, 117, 137, 167, 186, 189, 194, 221, 225, 228, 230, 244, 245, 267, 268, 269, 270]}}, "density_of_states": {"bin_width_cm-1": 20, "percent_of_modes": [0, 2, 5, 15, 11, 9, 5, 8, 8, 6, 3, 11, 11, 7, 0], "percent_imaginary": 0.8}, "mean_frequency_cm-1": null, "zero_point_energy_meV_per_atom": null, "vibrational_entropy_J_per_K_mol_atoms": null, "isochoric_heat_capacity_J_per_K_mol_atoms": null}, "structure": {"cell": {"a": 3.911, "c": 13.468}, "sites": [["Rb", "1a", 0, 0, 0], ["Ca", "1d", 0.5, 0.5, 0.5], ["Fe", "4i", 0, 0.5, 0.272], ["As", "2g", 0, 0, 0.3804], ["As", "2h", 0.5, 0.5, 0.1669]], "relaxed_in": "r²SCAN", "starting_structure": "a calculated one from the Materials Project"}, "ground_state": {"method": "r²SCAN", "program": "our DFT code", "energy_above_hull_meV_per_atom": 25, "magnetic_order": "antiferromagnetic"}, "notes_on_the_results": {"notes": ["The imaginary modes weren't calculated again with more k-points, although too few can make one where the bands are steep.", "There are imaginary modes at 2 of the 10 wavevectors that were calculated. The lowest calculated mode is 53i cm⁻¹ at Z. It has 58% of its kinetic energy on Fe and 41% on As, and moves the atoms mostly perpendicular to c. Fe moves furthest. So in r²SCAN the crystal would distort at 0 K, but that functional can invent such a mode in a magnetic metal. In our test it gave a stable ferromagnet (hcp Co) a mode of about 250i cm⁻¹ in two codes, where PBEsol has a real one at 266 cm⁻¹.", "The sums over the modes don't count as values, since they need every mode to be real. With every imaginary mode, which is 0.8% of all, taken as a real one of the same size, the sums over the zone give a mean frequency of 152 cm⁻¹, a zero-point energy of 28.4 meV per atom, and at 298 K an entropy of 36.9 and a heat capacity of 23.6 J/(K·mol of atoms).", "The forces are those of its calculated antiferromagnetic order at 0 K.", "The remaining notes are on the crystal's structure and ground state.", "In its magnetic order, a distortion strains the crystal by up to 1.7%, which is averaged out in the structure that is given."]}, "run_times": {"this_property": ["Our DFT code, r²SCAN single point, 66 runs (spin-polarised): from 37 s (20 atoms, 256 k-points) to 24 min (40 atoms, 128 k-points) on 16 vCPUs, summing to 6.4 h.", "phonopy, phonon spectrum and thermal properties from given force constants (10 atoms): 1 s on 4 vCPUs (AMD EPYC).", "phonopy, phonon density of states from given force constants (10 atoms): 1 s on 4 vCPUs (AMD EPYC).", "phonopy, phonon dispersion from given force constants (10 atoms): 1 s on 4 vCPUs (AMD EPYC).", "Together these used 102 vCPU-hours."]}}